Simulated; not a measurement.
{"series": "Ga on the Hf site of amorphous HfO₂ in a stack of amorphous HfO₂ on amorphous InGa₃Zn₂O₈, by its depth at interface 2, amorphous InGa₃Zn₂O₈ over amorphous HfO₂", "what_changes": "its depth, and with it the local bonds and strain, and the potential of any built-in field, which in a glass is an accident of this small cell", "about": "These values are gathered from the members' own records, and the series may have further members that aren't given here. A pair of members is compared in the methods that have both. The methods disagree on it if two put it in opposite orders, each by more than any stated margin, and it's otherwise too close to tell if one is within that margin. Signs are counted likewise. A percentage is null where the mean size is within the margin. Agreement between methods doesn't show that they're right.", "quantities": [{"quantity": "the level +1/0, in eV over the valence edge of amorphous InGa₃Zn₂O₈", "methods_and_checks": ["Plane-wave PAW DFT, with waves that fade out about a cutoff of 510 eV and end at 561, the one k-point (¼, ¼, ¼) and 0.01 eV of Gaussian smearing. The meta-GGA r²SCAN and the screened hybrid HSE06 each relaxed all the atoms, at a fixed lattice. Each cell is a periodic stack of 200 to 350 atoms or so, and a charge's images are corrected for in a model of layered dielectrics. Each charge has the lowest form that a search found near that site with the charge kept at the defect. Where a level lies outside the stack's gap, one of its charges is only metastable, and may lie several eV over a form that gives its carrier to the bands. A layer's band edges are calculated apart, in the same functional on a k-mesh, and lined up by the potential at its inner atoms. They are the bulk material's, and lack a thin layer's confinement, though a monolayer's are those of the lone sheet. A crystal's have r²SCAN's shift from spin–orbit coupling, which nothing else has, and a glass's lie in the tails of its bands. Against 10 measured levels of dangling bonds at Si and SiC under SiO₂, HSE06 was 0.58 eV off on average (28% of the gap). That failed our check, as it did no better between like cases than predicting no change. On Si its +1/0 levels were on average 0.31 eV too low (28%), and its 0/−1 levels 0.13 eV too high (12%). On SiC those of a C adatom over a second-layer C, which may not be the measured centre, were 2.01 eV too high (62%). Against 46 measured levels of main-group defects in bulk crystals, placed in the middle of such stacks' channels, HSE06 gave a value for 43, and was 0.13 eV off on average (7% of the gap). That missed our marks, but beat predicting no change between like cases. Against 24 measured levels of transition metals placed likewise, HSE06 was 0.18 eV off on average (13% of the gap). That passed our check. Against 9 measured levels in insulators, which are less surely assigned, HSE06 gave a value for 7, and was 0.54 eV off on average (8% of the insulator's calculated gap), mostly too low. That missed our marks, but beat predicting no change between like cases. Against 36 measured valence offsets at insulators, HSE06 was 0.73 eV off on average (36% of their size), mostly too low. That missed our marks, but beat predicting no change between like cases. HSE06's isotropic hyperfine couplings were a median of 22% from 9 measured ones. That missed our marks, but beat predicting no change between like cases."], "members": [{"member": "5.8 Å into the amorphous HfO₂ from interface 2, amorphous InGa₃Zn₂O₈ over amorphous HfO₂ (at Hf153, which was bonded to seven O)", "note": "In HSE06 these two charges are never the lowest together. In HSE06's charge −1 the stack has rebonded well beyond the defect, and an atom over 5 Å away has moved by over 1 Å. Its energy and levels include that rearrangement. In HSE06's charge +1 the stack's own anions have bonded to each other (O184–O202), which takes two holes. A level that makes such a bond may be the stack's own, and the search reaches it beside only some defects.", "HSE06": 1.88, "HISS": 2.48, "TASK": 0.69, "r²SCAN": 0.74}, {"member": "1.5 Å into the amorphous HfO₂ from interface 2, amorphous InGa₃Zn₂O₈ over amorphous HfO₂ (at Hf149, which was bonded to six O)", "note": "In HSE06 these two charges are never the lowest together. In charge 0 the atoms ended in different forms in HSE06 and r²SCAN, so part of their difference is one of structure. In HSE06's charge 0 the stack has rebonded well beyond the defect, and an atom over 5 Å away has moved by over 1 Å. Its energy and levels include that rearrangement. In HSE06's charge +1 the stack's own anions have bonded to each other (O61–O207), which takes two holes. A level that makes such a bond may be the stack's own, and the search reaches it beside only some defects.", "HSE06": 1.41, "HISS": 1.92, "TASK": 0.07, "r²SCAN": 0.31}, {"member": "0.8 Å into the amorphous HfO₂ from interface 2, amorphous InGa₃Zn₂O₈ over amorphous HfO₂ (at Hf169, which was bonded to six O)", "note": "In HSE06 these two charges are never the lowest together. In HSE06's charge +1 the stack's own anions have bonded to each other (O186–O230), which takes two holes. A level that makes such a bond may be the stack's own, and the search reaches it beside only some defects.", "HSE06": 1.8, "HISS": 2.49, "TASK": 0.43}], "agreement": {"margin": 0.05, "HISS against HSE06": {"on_each_member's_sign": {"agree": 3, "disagree": 0}, "on_each_pair's_order": {"agree": 2, "disagree": 0, "too_close_to_tell": 1}, "mean_difference": 0.6, "mean_absolute_difference_as_percent_of_the_mean_size": 35.4, "mean_absolute_difference_in_changes_between_members_as_percent_of_their_mean_size": 38.3}, "TASK against HSE06": {"on_each_member's_sign": {"agree": 3, "disagree": 0}, "on_each_pair's_order": {"agree": 3, "disagree": 0}, "mean_difference": -1.3, "mean_absolute_difference_as_percent_of_the_mean_size": 76.6, "mean_absolute_difference_in_changes_between_members_as_percent_of_their_mean_size": 38.3}, "r²SCAN against HSE06": {"on_each_member's_sign": {"agree": 2, "disagree": 0}, "on_each_pair's_order": {"agree": 1, "disagree": 0}, "mean_difference": -1.12, "mean_absolute_difference_as_percent_of_the_mean_size": 68.1, "mean_absolute_difference_in_changes_between_members_as_percent_of_their_mean_size": 8.5}}}, {"quantity": "the level +1/−1, in eV over the valence edge of amorphous InGa₃Zn₂O₈", "methods_and_checks": ["Plane-wave PAW DFT, with waves that fade out about a cutoff of 510 eV and end at 561, the one k-point (¼, ¼, ¼) and 0.01 eV of Gaussian smearing. The meta-GGA r²SCAN and the screened hybrid HSE06 each relaxed all the atoms, at a fixed lattice. Each cell is a periodic stack of 200 to 350 atoms or so, and a charge's images are corrected for in a model of layered dielectrics. Each charge has the lowest form that a search found near that site with the charge kept at the defect. Where a level lies outside the stack's gap, one of its charges is only metastable, and may lie several eV over a form that gives its carrier to the bands. A layer's band edges are calculated apart, in the same functional on a k-mesh, and lined up by the potential at its inner atoms. They are the bulk material's, and lack a thin layer's confinement, though a monolayer's are those of the lone sheet. A crystal's have r²SCAN's shift from spin–orbit coupling, which nothing else has, and a glass's lie in the tails of its bands. Against 10 measured levels of dangling bonds at Si and SiC under SiO₂, HSE06 was 0.58 eV off on average (28% of the gap). That failed our check, as it did no better between like cases than predicting no change. On Si its +1/0 levels were on average 0.31 eV too low (28%), and its 0/−1 levels 0.13 eV too high (12%). On SiC those of a C adatom over a second-layer C, which may not be the measured centre, were 2.01 eV too high (62%). Against 46 measured levels of main-group defects in bulk crystals, placed in the middle of such stacks' channels, HSE06 gave a value for 43, and was 0.13 eV off on average (7% of the gap). That missed our marks, but beat predicting no change between like cases. Against 24 measured levels of transition metals placed likewise, HSE06 was 0.18 eV off on average (13% of the gap). That passed our check. Against 9 measured levels in insulators, which are less surely assigned, HSE06 gave a value for 7, and was 0.54 eV off on average (8% of the insulator's calculated gap), mostly too low. That missed our marks, but beat predicting no change between like cases. Against 36 measured valence offsets at insulators, HSE06 was 0.73 eV off on average (36% of their size), mostly too low. That missed our marks, but beat predicting no change between like cases. HSE06's isotropic hyperfine couplings were a median of 22% from 9 measured ones. That missed our marks, but beat predicting no change between like cases."], "members": [{"member": "5.8 Å into the amorphous HfO₂ from interface 2, amorphous InGa₃Zn₂O₈ over amorphous HfO₂ (at Hf153, which was bonded to seven O)", "note": "In HSE06's charge −1 the stack has rebonded well beyond the defect, and an atom over 5 Å away has moved by over 1 Å. Its energy and levels include that rearrangement. In HSE06's charge +1 the stack's own anions have bonded to each other (O184–O202), which takes two holes. A level that makes such a bond may be the stack's own, and the search reaches it beside only some defects.", "HSE06": 1.12, "HISS": 1.59, "TASK": 0.01, "r²SCAN": 0.17}, {"member": "1.5 Å into the amorphous HfO₂ from interface 2, amorphous InGa₃Zn₂O₈ over amorphous HfO₂ (at Hf149, which was bonded to six O)", "note": "In charge 0 the atoms ended in different forms in HSE06 and r²SCAN, so part of their difference is one of structure. In HSE06's charge 0 the stack has rebonded well beyond the defect, and an atom over 5 Å away has moved by over 1 Å. Its energy and levels include that rearrangement. In HSE06's charge +1 the stack's own anions have bonded to each other (O61–O207), which takes two holes. A level that makes such a bond may be the stack's own, and the search reaches it beside only some defects.", "HSE06": 1.33, "HISS": 1.85, "TASK": 0.27, "r²SCAN": 0.36}, {"member": "0.8 Å into the amorphous HfO₂ from interface 2, amorphous InGa₃Zn₂O₈ over amorphous HfO₂ (at Hf169, which was bonded to six O)", "note": "In HSE06's charge +1 the stack's own anions have bonded to each other (O186–O230), which takes two holes. A level that makes such a bond may be the stack's own, and the search reaches it beside only some defects.", "HSE06": 1.27, "HISS": 1.81, "TASK": 0.19, "r²SCAN": 0.3}], "agreement": {"margin": 0.05, "HISS against HSE06": {"on_each_member's_sign": {"agree": 3, "disagree": 0}, "on_each_pair's_order": {"agree": 2, "disagree": 0, "too_close_to_tell": 1}, "mean_difference": 0.51, "mean_absolute_difference_as_percent_of_the_mean_size": 41.1, "mean_absolute_difference_in_changes_between_members_as_percent_of_their_mean_size": 33.3}, "TASK against HSE06": {"on_each_member's_sign": {"agree": 2, "disagree": 0, "too_close_to_tell": 1}, "on_each_pair's_order": {"agree": 3, "disagree": 0}, "mean_difference": -1.08, "mean_absolute_difference_as_percent_of_the_mean_size": 87.4, "mean_absolute_difference_in_changes_between_members_as_percent_of_their_mean_size": 23.8}, "r²SCAN against HSE06": {"on_each_member's_sign": {"agree": 3, "disagree": 0}, "on_each_pair's_order": {"agree": 3, "disagree": 0}, "mean_difference": -0.963, "mean_absolute_difference_as_percent_of_the_mean_size": 77.7, "mean_absolute_difference_in_changes_between_members_as_percent_of_their_mean_size": 9.5}}}, {"quantity": "the level 0/−1, in eV over the valence edge of amorphous InGa₃Zn₂O₈", "methods_and_checks": ["Plane-wave PAW DFT, with waves that fade out about a cutoff of 510 eV and end at 561, the one k-point (¼, ¼, ¼) and 0.01 eV of Gaussian smearing. The meta-GGA r²SCAN and the screened hybrid HSE06 each relaxed all the atoms, at a fixed lattice. Each cell is a periodic stack of 200 to 350 atoms or so, and a charge's images are corrected for in a model of layered dielectrics. Each charge has the lowest form that a search found near that site with the charge kept at the defect. Where a level lies outside the stack's gap, one of its charges is only metastable, and may lie several eV over a form that gives its carrier to the bands. A layer's band edges are calculated apart, in the same functional on a k-mesh, and lined up by the potential at its inner atoms. They are the bulk material's, and lack a thin layer's confinement, though a monolayer's are those of the lone sheet. A crystal's have r²SCAN's shift from spin–orbit coupling, which nothing else has, and a glass's lie in the tails of its bands. Against 10 measured levels of dangling bonds at Si and SiC under SiO₂, HSE06 was 0.58 eV off on average (28% of the gap). That failed our check, as it did no better between like cases than predicting no change. On Si its +1/0 levels were on average 0.31 eV too low (28%), and its 0/−1 levels 0.13 eV too high (12%). On SiC those of a C adatom over a second-layer C, which may not be the measured centre, were 2.01 eV too high (62%). Against 46 measured levels of main-group defects in bulk crystals, placed in the middle of such stacks' channels, HSE06 gave a value for 43, and was 0.13 eV off on average (7% of the gap). That missed our marks, but beat predicting no change between like cases. Against 24 measured levels of transition metals placed likewise, HSE06 was 0.18 eV off on average (13% of the gap). That passed our check. Against 9 measured levels in insulators, which are less surely assigned, HSE06 gave a value for 7, and was 0.54 eV off on average (8% of the insulator's calculated gap), mostly too low. That missed our marks, but beat predicting no change between like cases. Against 36 measured valence offsets at insulators, HSE06 was 0.73 eV off on average (36% of their size), mostly too low. That missed our marks, but beat predicting no change between like cases. HSE06's isotropic hyperfine couplings were a median of 22% from 9 measured ones. That missed our marks, but beat predicting no change between like cases."], "members": [{"member": "5.8 Å into the amorphous HfO₂ from interface 2, amorphous InGa₃Zn₂O₈ over amorphous HfO₂ (at Hf153, which was bonded to seven O)", "note": "In HSE06 these two charges are never the lowest together. In HSE06's charge −1 the stack has rebonded well beyond the defect, and an atom over 5 Å away has moved by over 1 Å. Its energy and levels include that rearrangement. In HSE06's charge +1 the stack's own anions have bonded to each other (O184–O202), which takes two holes. A level that makes such a bond may be the stack's own, and the search reaches it beside only some defects.", "HSE06": 0.36, "HISS": 0.71, "TASK": -0.66, "r²SCAN": -0.39}, {"member": "1.5 Å into the amorphous HfO₂ from interface 2, amorphous InGa₃Zn₂O₈ over amorphous HfO₂ (at Hf149, which was bonded to six O)", "note": "In HSE06 these two charges are never the lowest together. In charge 0 the atoms ended in different forms in HSE06 and r²SCAN, so part of their difference is one of structure. In HSE06's charge 0 the stack has rebonded well beyond the defect, and an atom over 5 Å away has moved by over 1 Å. Its energy and levels include that rearrangement. In HSE06's charge +1 the stack's own anions have bonded to each other (O61–O207), which takes two holes. A level that makes such a bond may be the stack's own, and the search reaches it beside only some defects.", "HSE06": 1.25, "HISS": 1.78, "TASK": 0.47, "r²SCAN": 0.4}, {"member": "0.8 Å into the amorphous HfO₂ from interface 2, amorphous InGa₃Zn₂O₈ over amorphous HfO₂ (at Hf169, which was bonded to six O)", "note": "In HSE06 these two charges are never the lowest together. In HSE06's charge +1 the stack's own anions have bonded to each other (O186–O230), which takes two holes. A level that makes such a bond may be the stack's own, and the search reaches it beside only some defects.", "HSE06": 0.75, "HISS": 1.13, "TASK": -0.05}], "agreement": {"margin": 0.05, "HISS against HSE06": {"on_each_member's_sign": {"agree": 3, "disagree": 0}, "on_each_pair's_order": {"agree": 3, "disagree": 0}, "mean_difference": 0.42, "mean_absolute_difference_as_percent_of_the_mean_size": 53.4, "mean_absolute_difference_in_changes_between_members_as_percent_of_their_mean_size": 20.2}, "TASK against HSE06": {"on_each_member's_sign": {"agree": 1, "disagree": 1, "too_close_to_tell": 1}, "on_each_pair's_order": {"agree": 3, "disagree": 0}, "mean_difference": -0.867, "mean_absolute_difference_as_percent_of_the_mean_size": 110.2, "mean_absolute_difference_in_changes_between_members_as_percent_of_their_mean_size": 27.0}, "r²SCAN against HSE06": {"on_each_member's_sign": {"agree": 1, "disagree": 1}, "on_each_pair's_order": {"agree": 1, "disagree": 0}, "mean_difference": -0.8, "mean_absolute_difference_as_percent_of_the_mean_size": 99.4, "mean_absolute_difference_in_changes_between_members_as_percent_of_their_mean_size": 11.2}}}, {"quantity": "the formation energy of charge +1, in eV, with atoms exchanged with their elements and the Fermi level at the valence edge of amorphous InGa₃Zn₂O₈", "methods_and_checks": ["Plane-wave PAW DFT, with waves that fade out about a cutoff of 510 eV and end at 561, the one k-point (¼, ¼, ¼) and 0.01 eV of Gaussian smearing. The meta-GGA r²SCAN and the screened hybrid HSE06 each relaxed all the atoms, at a fixed lattice. Each cell is a periodic stack of 200 to 350 atoms or so, and a charge's images are corrected for in a model of layered dielectrics. Each charge has the lowest form that a search found near that site with the charge kept at the defect. Where a level lies outside the stack's gap, one of its charges is only metastable, and may lie several eV over a form that gives its carrier to the bands. A layer's band edges are calculated apart, in the same functional on a k-mesh, and lined up by the potential at its inner atoms. They are the bulk material's, and lack a thin layer's confinement, though a monolayer's are those of the lone sheet. A crystal's have r²SCAN's shift from spin–orbit coupling, which nothing else has, and a glass's lie in the tails of its bands. Against 10 measured levels of dangling bonds at Si and SiC under SiO₂, HSE06 was 0.58 eV off on average (28% of the gap). That failed our check, as it did no better between like cases than predicting no change. On Si its +1/0 levels were on average 0.31 eV too low (28%), and its 0/−1 levels 0.13 eV too high (12%). On SiC those of a C adatom over a second-layer C, which may not be the measured centre, were 2.01 eV too high (62%). Against 46 measured levels of main-group defects in bulk crystals, placed in the middle of such stacks' channels, HSE06 gave a value for 43, and was 0.13 eV off on average (7% of the gap). That missed our marks, but beat predicting no change between like cases. Against 24 measured levels of transition metals placed likewise, HSE06 was 0.18 eV off on average (13% of the gap). That passed our check. Against 9 measured levels in insulators, which are less surely assigned, HSE06 gave a value for 7, and was 0.54 eV off on average (8% of the insulator's calculated gap), mostly too low. That missed our marks, but beat predicting no change between like cases. Against 36 measured valence offsets at insulators, HSE06 was 0.73 eV off on average (36% of their size), mostly too low. That missed our marks, but beat predicting no change between like cases. HSE06's isotropic hyperfine couplings were a median of 22% from 9 measured ones. That missed our marks, but beat predicting no change between like cases."], "members": [{"member": "5.8 Å into the amorphous HfO₂ from interface 2, amorphous InGa₃Zn₂O₈ over amorphous HfO₂ (at Hf153, which was bonded to seven O)", "note": "In HSE06's charge −1 the stack has rebonded well beyond the defect, and an atom over 5 Å away has moved by over 1 Å. Its energy and levels include that rearrangement. In HSE06's charge +1 the stack's own anions have bonded to each other (O184–O202), which takes two holes. A level that makes such a bond may be the stack's own, and the search reaches it beside only some defects.", "HSE06": 5.67, "HISS": 5.6, "r²SCAN": 6.73}, {"member": "1.5 Å into the amorphous HfO₂ from interface 2, amorphous InGa₃Zn₂O₈ over amorphous HfO₂ (at Hf149, which was bonded to six O)", "note": "In charge 0 the atoms ended in different forms in HSE06 and r²SCAN, so part of their difference is one of structure. In HSE06's charge 0 the stack has rebonded well beyond the defect, and an atom over 5 Å away has moved by over 1 Å. Its energy and levels include that rearrangement. In HSE06's charge +1 the stack's own anions have bonded to each other (O61–O207), which takes two holes. A level that makes such a bond may be the stack's own, and the search reaches it beside only some defects.", "HSE06": 5.56, "HISS": 5.43, "r²SCAN": 6.71}, {"member": "0.8 Å into the amorphous HfO₂ from interface 2, amorphous InGa₃Zn₂O₈ over amorphous HfO₂ (at Hf169, which was bonded to six O)", "note": "In HSE06's charge +1 the stack's own anions have bonded to each other (O186–O230), which takes two holes. A level that makes such a bond may be the stack's own, and the search reaches it beside only some defects.", "HSE06": 5.18, "HISS": 5.04, "r²SCAN": 6.31}], "agreement": {"margin": 0.05, "all methods": {"on_each_member's_sign": {"agree": 3, "disagree": 0}, "on_each_pair's_order": {"agree": 2, "disagree": 0, "too_close_to_tell": 1}}, "HISS against HSE06": {"on_each_member's_sign": {"agree": 3, "disagree": 0}, "on_each_pair's_order": {"agree": 3, "disagree": 0}, "mean_difference": -0.113, "mean_absolute_difference_as_percent_of_the_mean_size": 2.1, "mean_absolute_difference_in_changes_between_members_as_percent_of_their_mean_size": 14.3}, "r²SCAN against HSE06": {"on_each_member's_sign": {"agree": 3, "disagree": 0}, "on_each_pair's_order": {"agree": 2, "disagree": 0, "too_close_to_tell": 1}, "mean_difference": 1.11, "mean_absolute_difference_as_percent_of_the_mean_size": 20.4, "mean_absolute_difference_in_changes_between_members_as_percent_of_their_mean_size": 18.4}}}, {"quantity": "the formation energy of charge 0, in eV, with atoms exchanged with their elements", "methods_and_checks": ["Plane-wave PAW DFT, with waves that fade out about a cutoff of 510 eV and end at 561, the one k-point (¼, ¼, ¼) and 0.01 eV of Gaussian smearing. The meta-GGA r²SCAN and the screened hybrid HSE06 each relaxed all the atoms, at a fixed lattice. Each cell is a periodic stack of 200 to 350 atoms or so, and a charge's images are corrected for in a model of layered dielectrics. Each charge has the lowest form that a search found near that site with the charge kept at the defect. Where a level lies outside the stack's gap, one of its charges is only metastable, and may lie several eV over a form that gives its carrier to the bands. A layer's band edges are calculated apart, in the same functional on a k-mesh, and lined up by the potential at its inner atoms. They are the bulk material's, and lack a thin layer's confinement, though a monolayer's are those of the lone sheet. A crystal's have r²SCAN's shift from spin–orbit coupling, which nothing else has, and a glass's lie in the tails of its bands. Against 10 measured levels of dangling bonds at Si and SiC under SiO₂, HSE06 was 0.58 eV off on average (28% of the gap). That failed our check, as it did no better between like cases than predicting no change. On Si its +1/0 levels were on average 0.31 eV too low (28%), and its 0/−1 levels 0.13 eV too high (12%). On SiC those of a C adatom over a second-layer C, which may not be the measured centre, were 2.01 eV too high (62%). Against 46 measured levels of main-group defects in bulk crystals, placed in the middle of such stacks' channels, HSE06 gave a value for 43, and was 0.13 eV off on average (7% of the gap). That missed our marks, but beat predicting no change between like cases. Against 24 measured levels of transition metals placed likewise, HSE06 was 0.18 eV off on average (13% of the gap). That passed our check. Against 9 measured levels in insulators, which are less surely assigned, HSE06 gave a value for 7, and was 0.54 eV off on average (8% of the insulator's calculated gap), mostly too low. That missed our marks, but beat predicting no change between like cases. Against 36 measured valence offsets at insulators, HSE06 was 0.73 eV off on average (36% of their size), mostly too low. That missed our marks, but beat predicting no change between like cases. HSE06's isotropic hyperfine couplings were a median of 22% from 9 measured ones. That missed our marks, but beat predicting no change between like cases."], "members": [{"member": "5.8 Å into the amorphous HfO₂ from interface 2, amorphous InGa₃Zn₂O₈ over amorphous HfO₂ (at Hf153, which was bonded to seven O)", "note": "In HSE06's charge −1 the stack has rebonded well beyond the defect, and an atom over 5 Å away has moved by over 1 Å. Its energy and levels include that rearrangement. In HSE06's charge +1 the stack's own anions have bonded to each other (O184–O202), which takes two holes. A level that makes such a bond may be the stack's own, and the search reaches it beside only some defects.", "HSE06": 7.54, "HISS": 8.07, "r²SCAN": 7.46}, {"member": "1.5 Å into the amorphous HfO₂ from interface 2, amorphous InGa₃Zn₂O₈ over amorphous HfO₂ (at Hf149, which was bonded to six O)", "note": "In charge 0 the atoms ended in different forms in HSE06 and r²SCAN, so part of their difference is one of structure. In HSE06's charge 0 the stack has rebonded well beyond the defect, and an atom over 5 Å away has moved by over 1 Å. Its energy and levels include that rearrangement. In HSE06's charge +1 the stack's own anions have bonded to each other (O61–O207), which takes two holes. A level that makes such a bond may be the stack's own, and the search reaches it beside only some defects.", "HSE06": 6.97, "HISS": 7.34, "r²SCAN": 7.02}, {"member": "0.8 Å into the amorphous HfO₂ from interface 2, amorphous InGa₃Zn₂O₈ over amorphous HfO₂ (at Hf169, which was bonded to six O)", "note": "In HSE06's charge +1 the stack's own anions have bonded to each other (O186–O230), which takes two holes. A level that makes such a bond may be the stack's own, and the search reaches it beside only some defects.", "HSE06": 6.98, "HISS": 7.52}], "agreement": {"margin": 0.05, "all methods": {"on_each_member's_sign": {"agree": 3, "disagree": 0}, "on_each_pair's_order": {"agree": 2, "disagree": 0, "too_close_to_tell": 1}}, "HISS against HSE06": {"on_each_member's_sign": {"agree": 3, "disagree": 0}, "on_each_pair's_order": {"agree": 2, "disagree": 0, "too_close_to_tell": 1}, "mean_difference": 0.48, "mean_absolute_difference_as_percent_of_the_mean_size": 6.7, "mean_absolute_difference_in_changes_between_members_as_percent_of_their_mean_size": 29.8}, "r²SCAN against HSE06": {"on_each_member's_sign": {"agree": 2, "disagree": 0}, "on_each_pair's_order": {"agree": 1, "disagree": 0}, "mean_difference": -0.015, "mean_absolute_difference_as_percent_of_the_mean_size": 0.9, "mean_absolute_difference_in_changes_between_members_as_percent_of_their_mean_size": 22.8}}}, {"quantity": "the formation energy of charge −1, in eV, with atoms exchanged with their elements and the Fermi level at the valence edge of amorphous InGa₃Zn₂O₈", "methods_and_checks": ["Plane-wave PAW DFT, with waves that fade out about a cutoff of 510 eV and end at 561, the one k-point (¼, ¼, ¼) and 0.01 eV of Gaussian smearing. The meta-GGA r²SCAN and the screened hybrid HSE06 each relaxed all the atoms, at a fixed lattice. Each cell is a periodic stack of 200 to 350 atoms or so, and a charge's images are corrected for in a model of layered dielectrics. Each charge has the lowest form that a search found near that site with the charge kept at the defect. Where a level lies outside the stack's gap, one of its charges is only metastable, and may lie several eV over a form that gives its carrier to the bands. A layer's band edges are calculated apart, in the same functional on a k-mesh, and lined up by the potential at its inner atoms. They are the bulk material's, and lack a thin layer's confinement, though a monolayer's are those of the lone sheet. A crystal's have r²SCAN's shift from spin–orbit coupling, which nothing else has, and a glass's lie in the tails of its bands. Against 10 measured levels of dangling bonds at Si and SiC under SiO₂, HSE06 was 0.58 eV off on average (28% of the gap). That failed our check, as it did no better between like cases than predicting no change. On Si its +1/0 levels were on average 0.31 eV too low (28%), and its 0/−1 levels 0.13 eV too high (12%). On SiC those of a C adatom over a second-layer C, which may not be the measured centre, were 2.01 eV too high (62%). Against 46 measured levels of main-group defects in bulk crystals, placed in the middle of such stacks' channels, HSE06 gave a value for 43, and was 0.13 eV off on average (7% of the gap). That missed our marks, but beat predicting no change between like cases. Against 24 measured levels of transition metals placed likewise, HSE06 was 0.18 eV off on average (13% of the gap). That passed our check. Against 9 measured levels in insulators, which are less surely assigned, HSE06 gave a value for 7, and was 0.54 eV off on average (8% of the insulator's calculated gap), mostly too low. That missed our marks, but beat predicting no change between like cases. Against 36 measured valence offsets at insulators, HSE06 was 0.73 eV off on average (36% of their size), mostly too low. That missed our marks, but beat predicting no change between like cases. HSE06's isotropic hyperfine couplings were a median of 22% from 9 measured ones. That missed our marks, but beat predicting no change between like cases."], "members": [{"member": "5.8 Å into the amorphous HfO₂ from interface 2, amorphous InGa₃Zn₂O₈ over amorphous HfO₂ (at Hf153, which was bonded to seven O)", "note": "In HSE06's charge −1 the stack has rebonded well beyond the defect, and an atom over 5 Å away has moved by over 1 Å. Its energy and levels include that rearrangement. In HSE06's charge +1 the stack's own anions have bonded to each other (O184–O202), which takes two holes. A level that makes such a bond may be the stack's own, and the search reaches it beside only some defects.", "HSE06": 7.9, "HISS": 8.78, "r²SCAN": 7.08}, {"member": "2.6 Å into the amorphous HfO₂ from interface 2, amorphous InGa₃Zn₂O₈ over amorphous HfO₂ (at Hf151, which was bonded to six O)", "HSE06": 7.7, "HISS": 8.45, "r²SCAN": 7.09}, {"member": "1.5 Å into the amorphous HfO₂ from interface 2, amorphous InGa₃Zn₂O₈ over amorphous HfO₂ (at Hf149, which was bonded to six O)", "note": "In charge 0 the atoms ended in different forms in HSE06 and r²SCAN, so part of their difference is one of structure. In HSE06's charge 0 the stack has rebonded well beyond the defect, and an atom over 5 Å away has moved by over 1 Å. Its energy and levels include that rearrangement. In HSE06's charge +1 the stack's own anions have bonded to each other (O61–O207), which takes two holes. A level that makes such a bond may be the stack's own, and the search reaches it beside only some defects.", "HSE06": 8.23, "HISS": 9.12, "r²SCAN": 7.42}, {"member": "0.8 Å into the amorphous HfO₂ from interface 2, amorphous InGa₃Zn₂O₈ over amorphous HfO₂ (at Hf169, which was bonded to six O)", "note": "In HSE06's charge +1 the stack's own anions have bonded to each other (O186–O230), which takes two holes. A level that makes such a bond may be the stack's own, and the search reaches it beside only some defects.", "HSE06": 7.73, "HISS": 8.66, "r²SCAN": 6.9}], "agreement": {"margin": 0.05, "all methods": {"on_each_member's_sign": {"agree": 4, "disagree": 0}, "on_each_pair's_order": {"agree": 4, "disagree": 1, "too_close_to_tell": 1}}, "HISS against HSE06": {"on_each_member's_sign": {"agree": 4, "disagree": 0}, "on_each_pair's_order": {"agree": 5, "disagree": 0, "too_close_to_tell": 1}, "mean_difference": 0.862, "mean_absolute_difference_as_percent_of_the_mean_size": 10.9, "mean_absolute_difference_in_changes_between_members_as_percent_of_their_mean_size": 31.3}, "r²SCAN against HSE06": {"on_each_member's_sign": {"agree": 4, "disagree": 0}, "on_each_pair's_order": {"agree": 4, "disagree": 0, "too_close_to_tell": 2}, "mean_difference": -0.768, "mean_absolute_difference_as_percent_of_the_mean_size": 9.7, "mean_absolute_difference_in_changes_between_members_as_percent_of_their_mean_size": 38.1}}}]}